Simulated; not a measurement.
{"formula": "SrSc2(SeO3)4", "space_group": "P-1", "property": "doping limits", "method": {"name": "r²SCAN supercells of the charged native defects, at one k-point, corrected for their size, and set against HSE06's band edges", "program": "VASP 6.6.1, with our DFT code for the band edges and the permittivity, and pydefect 0.10.1 for the correction", "known_error": "Where two crystals' limits differed by 0.75 eV or more, the one with the lower value had reached the higher measured carrier density in 26 of 26 p-type pairs, mostly against three oxides, and 36 of 47 n-type ones, and in wide gaps the limits can be too hopeful by 0.7 eV or more."}, "notes": ["The limits are from vacancies of Sr, Sc, Se and O; the vacancy of a whole SeO₃ ion; interstitial Sr, Sc, Se and O; the antisites O on Sr, O on Sc, O on Se, Sr on O, Sc on O, Sc on Sr, Se on O, Se on Sr, Se on Sc, Sr on Sc, Sr on Se and Sc on Se. Of the sites of O, only three were calculated. Net charges are in brackets, with any spin. With its electrons paired, each is taken at its usual charges, or, if it has none, at growing charges of both signs, up to one that is too great for it, and beyond 4 only as far as its ions' full charges lead. Unpaired electrons are tried where one of those states has a level for them. A listed state needn't be the defect's stable one anywhere in the gap, and at a high charge may include carriers that the host traps beside it. No molecular ion was calculated as an interstitial. The supercell has 76 atoms, and its images lie 10.6 Å apart. There, at one mean-value k-point, away from Γ, VASP relaxed 194 defect structures with PBEsol, and then, with r²SCAN, each defect's best at each charge that it held. A relaxation stops, often at its first step in the second functional, once it is predicted to gain under 4 meV more in the first or 8 meV in the second, and that gain is counted. One that runs out of steps may have up to 50 meV left. The size correction (after Kumagai and Oba) uses a static permittivity of 9 to 46 by axis.", "A limit is the Fermi level at which the first of these native defects costs nothing, and says nothing of whether a dopant dissolves or is shallow.", "The remaining notes are on the crystal's structure and ground state.", "The gap in r²SCAN is typically 20 to 30% too narrow, by our tests."], "caution": "Some of these results are doubtful; see the notes after them.", "structure": {"cell": {"a": 5.323, "b": 7.026, "c": 7.769, "alpha": 85.86, "beta": 89.14, "gamma": 84.6}, "sites": [["Sr", "1a", 0, 0, 0], ["Sc", "1b", 0, 0, 0.5], ["Sc", "1e", 0.5, 0.5, 0], ["Se", "2i", 0.0111, 0.5472, 0.7337], ["Se", "2i", 0.478, 0.1924, 0.6921], ["O", "2i", 0.023, 0.7098, 0.5642], ["O", "2i", 0.1489, 0.6528, 0.8983], ["O", "2i", 0.2365, 0.9385, 0.2835], ["O", "2i", 0.2837, 0.0168, 0.6795], ["O", "2i", 0.3016, 0.4285, 0.2198], ["O", "2i", 0.4161, 0.2388, 0.9029]], "relaxed_in": "r²SCAN", "starting_structure": "a guess, made by putting other elements into another crystal's structure, and relaxing or resizing it with learned potentials"}, "values": {"host_band_gap_eV": 5.63, "p_type_limit_above_valence_band_eV": null, "n_type_limit_below_conduction_band_eV": 2.71, "growth_for_these_limits": "the best for each doping"}, "ground_state": {"method": "r²SCAN", "program": "our DFT code", "energy_above_hull_meV_per_atom": 2, "magnetic_order": "none"}, "notes_on_the_results": {"notes": ["Aligned by the mean electrostatic potential, HSE06's valence-band top lies 0.58 eV below r²SCAN's, and its conduction-band bottom 0.51 eV above r²SCAN's, whose gap is 4.54 eV with the supercell's settings. The chemical potentials are bounded by the crystal's competing phases, calculated in our DFT code with r²SCAN at 0 K, and by O₂ at 1000 K and 1 bar, with free energies from CODATA and the NIST-JANAF tables. Any lower form of its own formula is ignored. These energies put the crystal 2 meV per atom above its competing phases of other formulas, which is within the functional's error, so it is taken as level with them, which narrows the chemical potentials' range or fixes them.", "p-type limit: not settled, since the whole cell rearranged around one form of Se on O (4+), one form of Se on O (6+) and one form of Se on O (5+, spin 1/2), which might pin first. The structures that did settle put it at 1.17 eV or more, counted from the valence-band top into the gap. With the Fermi level at that value, the O vacancy (2+) and interstitial Se (4+) cost nothing. This is with chemical potentials, counted from the elements at 0 K, of −6.84 eV for Sr, −8.08 eV for Sc, −0.36 eV for Se and −1.10 eV for O, in equilibrium with O₂ gas at 1000 K and 1 bar, solid Sc₂(SeO₃)₃ from the Materials Project, solid Sr₃Sc₂(SeO₃)₆ (structure by analogy) and solid Sc₂O₂(SeO₃) from OQMD.", "In that growth, with the Fermi level at the valence-band top, the formation energies, in the order in which the donors would pin it, are −2.34 eV for the O vacancy (2+), −4.67 eV for interstitial Se (4+), −3.26 eV for interstitial Sc (3+), −5.90 eV for Se on O (6+), −3.72 eV for Sr on O (4+), −2.76 eV for interstitial Se (3+, spin 1/2), −1.76 eV for interstitial Sr (2+), −4.36 eV for Se on O (5+, spin 1/2), −3.05 eV for Se on O (4+), −1.52 eV for the SeO₃ vacancy (2+), −3.03 eV for Sc on O (4+, spin 1/2), −1.87 eV for Sc on O (3+), −1.69 eV for Se on O (3+, spin 1/2), −1.62 eV for Se on Sc (3+), −1.53 eV for Sr on O (3+, spin 1/2), −0.97 eV for interstitial Sc (2+, spin 1/2), −0.96 eV for Se on Sr (2+), −0.43 eV for Sc on Sr (+), −0.38 eV for the O vacancy (+, spin 1/2), −0.59 eV for Se on O (2+), −0.48 eV for Se on Sc (2+, spin 1/2), −0.02 eV for Sr on O (2+), 0.09 eV for Se on Sc (+), 1.00 eV for Sc on O (2+, spin 1/2), 0.91 eV for Se on O (+, spin 1/2), 0.96 eV for Se on Sr (+, spin 1/2), 4.94 eV for O on Sr (4+), 4.08 eV for O on Sc (3+, spin 1), 3.52 eV for O on Sr (2+, spin 1), 2.16 eV for interstitial Sr (+, spin 1/2), 4.52 eV for O on Sc (2+, spin 1/2), 2.64 eV for the SeO₃ vacancy (+, spin 1/2), 5.11 eV for O on Sr (+, spin 1/2), 5.82 eV for Sc on O (+, spin 1) and 6.25 eV for O on Sc (+, spin 1). Where a defect costs more at a greater charge, by these energies it never takes that charge with the Fermi level in the gap. For a lower form of O on Sc (3+, spin 1), a lower form of Sr on O (3+, spin 1/2), Sr on O (+), a lower form of Sc on O (+, spin 1) and Sc on O (5+) there is only a rough estimate from PBEsol, by which each would pin the Fermi level later. Around the O vacancy (2+), its nearest Se (at first 1.73 Å away) moves about 0.8 Å outwards.", "n-type limit: 2.71 eV, counted from the conduction-band bottom into the gap. With the Fermi level there, the Sr vacancy (2−) costs nothing. This is with chemical potentials, counted from the elements at 0 K, of −6.66 eV for Sr, −7.81 eV for Sc, 0.00 eV for Se and −1.28 eV for O, in equilibrium with elemental Se, solid Sc₂(SeO₃)₃ from the Materials Project, solid Sr₃Sc₂(SeO₃)₆ (structure by analogy) and solid Sc₂O₂(SeO₃) from OQMD. The limit depends on how stable solid Sr₃Sc₂(SeO₃)₆ and solid Sc₂O₂(SeO₃) really are, for which only a predicted structure was used.", "In that growth, with the Fermi level at the conduction-band bottom, the formation energies, in the order in which the acceptors would pin it, are −5.43 eV for the Sr vacancy (2−), −6.59 eV for the Sc vacancy (3−), −8.00 eV for the Se vacancy (4−), −1.85 eV for Sr on Sc (−), −3.43 eV for interstitial O (2−), −6.27 eV for O on Se (4−), −4.40 eV for the Se vacancy (3−, spin 1/2), −6.92 eV for O on Sc (5−), −5.42 eV for O on Sr (4−), −2.66 eV for the Sc vacancy (2−, spin 1/2), −5.15 eV for O on Sc (4−, spin 1/2), −3.76 eV for O on Sr (3−, spin 1/2), −3.73 eV for O on Sc (3−), −3.55 eV for O on Se (3−, spin 1/2), −2.35 eV for O on Sr (2−), −4.10 eV for Se on O (4−), −2.02 eV for Sr on Se (2−), −1.65 eV for Se on O (2−), −1.23 eV for O on Sc (2−, spin 1/2), −0.61 eV for Sc on Se (−), −0.05 eV for the Sr vacancy (−, spin 1/2), −0.03 eV for interstitial O (−, spin 1/2), 0.26 eV for O on Se (2−), 0.20 eV for Se on O (−, spin 1/2), 1.49 eV for Sr on O (2−), 1.30 eV for O on Sr (−, spin 1/2), 1.79 eV for Sr on Se (−, spin 1/2), 2.82 eV for O on Sc (−), 3.17 eV for O on Se (−, spin 1/2) and 4.44 eV for Sr on O (−, spin 1/2). For a lower form of O on Sc (5−), O on Se (6−), Sr on O (4−), Sr on O (3−), Sc on O (−), Sc on O (3−), a lower form of Se on O (4−) and Se on O (3−) there is only a rough estimate from PBEsol, by which each would pin the Fermi level later. Around the Sr vacancy (2−), its 8 nearest O (at first 2.54 to 2.96 Å away) move by up to 0.3 Å outwards.", "HSE06 often falls short in a gap this wide. DD-RSH-CAM, a hybrid whose exact exchange follows the crystal's screening in r²SCAN, puts the band edges 7.4 eV apart, by our DFT code and without spin–orbit coupling. In oxides that is often 0.5 eV or more too wide. With its edges in place of HSE06's, the same defects would give an n-type limit of 3.47 eV. In our tests on four oxides and nitrides, published n-type limits lay within about 0.2 eV of DD-RSH-CAM's, and three p-type ones between the two hybrids'.", "Interstitial Se (6+), interstitial Se (5+), O on Sr (3+), O on Se (2+), O on Se (+), Se on Sr (4+) and Se on Sr (3+) are left out, since each doesn't hold that charge here, and takes electrons from the valence band or from distant atoms. Whether a defect holds a charge was tested only in PBEsol or r²SCAN, so a state that is left out might be held with the Fermi level between r²SCAN's band edge and HSE06's. One of the runs for each of O on Sc (+, spin 1), O on Sr (4−) and O on Sc (5−) gave no usable energy, so a cheaper form may have been missed. A hole or an electron in a wide orbital that is made of a band's own states is taken to move with that band's edge from r²SCAN to HSE06. The formation energies above include that change, which is 1.17 eV for O on Sr (4+) and 0.58 eV for the Sr vacancy (−, spin 1/2)."]}, "run_times": {"this_property": ["Our DFT code, r²SCAN single point (19 atoms, 36 k-points): 10 s on 4 vCPUs (Intel Xeon).", "Our DFT code, HSE06 single point with band energies (19 atoms, 24 k-points, bands at 4 k-points): 1.9 min on 16 vCPUs (AMD EPYC).", "Our DFT code, r²SCAN single point with band energies (19 atoms, 64 k-points, bands at 4 k-points): 9 s on 16 vCPUs (AMD EPYC).", "Our DFT code, r²SCAN DFPT Γ-point phonons, permittivity and Born charges with their ground state (19 atoms, 36 k-points, further k-points of its own for the field's response): 46 s on 16 vCPUs (AMD EPYC).", "pydefect, finite-size charge corrections, 261 runs: 2 to 6 s each on 4 vCPUs, summing to 16 min.", "Our DFT code, r²SCAN DFPT permittivity and Born charges with their ground state (19 atoms, 36 k-points, further k-points of its own for the field's response): 28 s on 16 vCPUs (Intel Xeon).", "Our DFT code, RPA@r²SCAN dielectric matrix at one q-point with its ground state (19 atoms, 2 k-points, 1,203 empty bands, 150 eV screening cutoff): 18 s on 16 vCPUs (AMD EPYC).", "Our DFT code, DD-RSH-CAM single point (19 atoms, 24 k-points): 72 s on 16 vCPUs (AMD EPYC).", "Our DFT code, DD-RSH-CAM's screened stand-in single point with band energies (19 atoms, 24 k-points, bands at 4 k-points): 2.2 min on 16 vCPUs (AMD EPYC).", "Its runs, timed or not, include those on the perfect crystal, and any on an element, but not those behind its hull of competing phases."]}}